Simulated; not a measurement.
{"formula": "MnAu2Zn3", "space_group": "Cmmm", "property": "electric field gradients and quadrupole couplings", "method": {"name": "r²SCAN", "program": "dft", "known_error": "These runs use the DFT code's usual PAW data, as the ground state did."}, "notes": ["The gradients are for atoms at rest. Vzz is the tensor's principal value of largest size. A coupling is the size of eQVzz/h, for the isotope's tabulated quadrupole moment Q (Stone, IAEA, INDC(NDS)-0833, 2021). A site's number counts its element's sites in the structure's order.", "Spin–orbit coupling is left out, which can move the gradients at and beside Au. In our tests it moved some heavy elements' by next to nothing, and Bi's in Bi₂Se₃ by over half.", "The gradients are those of the magnetic state, whose order, uneven filling of the orbitals or slight distortion can give a site a gradient or an asymmetry that the structure's symmetry forbids. Where it makes a site's atoms differ, the largest is given. An NQR line leaves out the hyperfine field of that order, which would split it.", "The remaining notes are on the crystal's structure and ground state.", "r²SCAN can give a metal moments that are too large, or that the real one lacks, and can choose the wrong order."], "caution": "Some of these results are doubtful; see the notes after them.", "values": {"sites": {"Mn": {"Vzz_1e21_V_per_m2": 1.68, "asymmetry": 0.59, "isotope": "55Mn", "quadrupole_coupling_size_MHz": 13.4, "highest_NQR_line_MHz": 3.79}, "Au": {"Vzz_1e21_V_per_m2": 8.98, "asymmetry": 0.34, "Vzz_axis": "along c", "isotope": "197Au", "quadrupole_coupling_size_MHz": 119, "highest_NQR_line_MHz": 60.6}, "Zn1": {"Vzz_1e21_V_per_m2": -1.44, "asymmetry": 0.24, "isotope": "67Zn", "quadrupole_coupling_size_MHz": 4.24, "highest_NQR_line_MHz": 1.26}, "Zn2": {"Vzz_1e21_V_per_m2": -1.44, "asymmetry": 0.31, "isotope": "67Zn", "quadrupole_coupling_size_MHz": 4.26, "highest_NQR_line_MHz": 1.25}}}, "structure": {"cell": {"a": 3.928, "b": 11.969, "c": 3.877}, "sites": [["Mn", "2a", 0, 0, 0], ["Au", "4i", 0, 0.3388, 0], ["Zn", "2c", 0.5, 0, 0.5], ["Zn", "4j", 0, 0.1651, 0.5]], "relaxed_in": "r²SCAN", "starting_structure": "a calculated one from the Alexandria database"}, "ground_state": {"method": "r²SCAN", "program": "dft", "energy_above_hull_meV_per_atom": 25, "magnetic_order": "antiferromagnetic"}, "notes_on_the_results": {"notes": ["By Löwdin's projections in the DFT code, Au's d orbitals hold 9.74 electrons, and dxy + dx²−y² − (dxz + dyz)/2 − dz² is −0.01, with z along the axis of Vzz. These counts move charge from anions to cations, so they compare only between sites with like neighbours, and to about 0.03 electron. A positive imbalance makes Vzz more positive, but uneven p orbitals, which aren't counted, often outweigh it.", "The gradient at Au is less sure than the known error says. Those of linear gold(I) were 11 to 38% too small, and those of square-planar gold(III) up to 1.9 mm/s off, most of all where the measured one is near zero.", "At Mn, Zn1 and Zn2, a coarser mesh of k-points may change the gradient by up to a quarter, or by 0.04 × 10²¹ V/m² where it is small."]}, "run_times": {"this_property": ["r²SCAN single point with electric field gradients (12 atoms, 1,080 k-points, spin-polarised): 73 s on 16 vCPUs (Intel Xeon).", "r²SCAN single point with electric field gradients on a coarser k-mesh as a check (12 atoms, 540 k-points, spin-polarised): 2.3 min on 4 vCPUs (Intel Xeon).", "r²SCAN single point (12 atoms, 540 k-points, spin-polarised): 28 s on 16 vCPUs (AMD EPYC).", "Together these used 36 vCPU-minutes."]}}